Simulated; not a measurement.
{"formula": "Zn2MnTeO6", "space_group": "C2/c", "property": "relaxed structure and formation energy", "method": {"name": "r²SCAN+U (U = 1.7 eV on Mn)", "program": "dft", "known_error": "On oxides and halides with a U in our tests, it missed measured formation enthalpies by 0.03 eV per atom and volumes by 1% on average. Its competing phases and elements may have used any of our builds. Put on one zero, their energies agreed within 0.13 meV per atom in nine of ten, but about one magnetic run in fifty ended in another state."}, "notes": ["A learned potential took the relaxation's first steps, and DFT finished it. No distortion of lower symmetry was looked for, except any that an order of spins or orbitals brings, so the crystal may be unstable against one.", "The values with spin–orbit coupling rest on a further run, with no atom moved and the spins started along c. All the others leave it out.", "The hull is built from a list of measured and predicted phases of these elements, in the same method. Most of those were relaxed by a learned potential and then loosely by DFT, which in a few left the potential's cell as it was.", "The energies of the metals with a U, and of O₂, F₂ and Cl₂, each have a shift that is fitted to measured formation enthalpies.", "A label such as O1 counts that element's sites, in the structure's order.", "The formation energy is relative to hcp Zn, Mn's fitted energy, trigonal Te and O₂'s fitted energy.", "Our list of phases has no other structure of this formula, so none was compared.", "In our tests on oxides of divalent Mn or Ni, the gap in r²SCAN with a U was mostly too narrow, by up to 1.8 eV.", "r²SCAN+U can choose the wrong magnetic order, or give one to a crystal that really has none."], "structure": {"cell": {"a": 9.602, "b": 9.184, "c": 5.418, "beta": 97.12}, "sites": [["Zn", "8f", 0.1822, 0.097, 0.2984], ["Mn", "4e", 0, 0.4146, 0.25], ["Te", "4e", 0, 0.768, 0.25], ["O", "8f", 0.1032, 0.2461, 0.0734], ["O", "8f", 0.1126, 0.3931, 0.6337], ["O", "8f", 0.1264, 0.0906, 0.6381]], "relaxed_in": "r²SCAN+U (U = 1.7 eV on Mn)", "before_relaxation": {"source": "a calculated one from the Alexandria database", "space_group": "C2/c", "cell": {"a": 9.737, "b": 9.31, "c": 5.504, "beta": 97.18}, "sites": [["Zn", "8f", 0.1817, 0.0968, 0.298], ["Mn", "4e", 0, 0.4137, 0.25], ["Te", "4e", 0, 0.7672, 0.25], ["O", "8f", 0.1031, 0.2468, 0.0733], ["O", "8f", 0.1122, 0.3944, 0.6337], ["O", "8f", 0.1269, 0.0913, 0.6382]]}}, "values": {"formation_energy_eV_per_atom": -1.634, "energy_above_hull_meV_per_atom": 13, "band_gap_eV": 0.87, "gap_is_direct": false, "least_direct_gap_eV": 1.02, "density_g_per_cm3": 5.73, "volume_Å3_per_atom": 11.85, "magnetic_order": "antiferromagnetic", "kind_of_order_is_decided_in_this_method": true, "net_moment_μB_per_formula_unit": 0.0, "formation_energy_with_spin_orbit_eV_per_atom": -1.627, "band_gap_with_spin_orbit_eV": 0.87, "dimensions_of_bonding": 3, "is_polar": false, "nearest_neighbours_Å": {"Te–O": 1.91, "Zn–O": 1.93, "Mn–O": 2.13}, "neighbours": {"Zn": "4 O at 1.93 to 1.98 Å [ZnO₄ tetrahedron, angles 102 to 119°]", "Mn": "6 O (2 at 2.13, 2 at 2.20 and 2 at 2.23 Å) [MnO₆ octahedron, angles 73 to 101°]", "Te": "6 O (2 at 1.91, 2 at 1.93 and 2 at 1.98 Å) [TeO₆ octahedron, angles 83 to 95°]", "O1": "1 Te at 1.91 Å, 1 Zn at 1.93 Å and 1 Mn at 2.13 Å", "O2": "1 Zn at 1.96 Å, 1 Te at 1.98 Å and 2 Mn at 2.20 and 2.23 Å", "O3": "1 Te at 1.93 Å and 2 Zn at 1.97 and 1.98 Å"}, "shortest_distances_of_other_pairs_Å": {"Mn–Mn": 3.13, "Zn–Zn": 3.24, "Zn–Mn": 3.4}, "lowest_mixture_of_other_formulas": [{"formula": "Zn3TeO6", "space_group": "C2/c", "share_of_atoms": 0.562, "formation_energy_eV_per_atom": -1.561, "structure_is_by_analogy": true}, {"formula": "ZnMn2O4", "space_group": "I4_1/amd", "share_of_atoms": 0.219, "formation_energy_eV_per_atom": -1.969, "structure_is_from": "the Materials Project"}, {"formula": "Mn2Te3O8", "space_group": "C2/c", "share_of_atoms": 0.163, "formation_energy_eV_per_atom": -1.505, "structure_is_from": "the Materials Project"}, {"formula": "Mn2TeO6", "space_group": "P312", "share_of_atoms": 0.056, "formation_energy_eV_per_atom": -1.665, "structure_is_from": "our own calculations"}], "energy_above_that_mixture_meV_per_atom": 13}, "notes_on_the_results": {"notes": ["Through its 4 O, Zn shares corners with 2 Zn (Zn–O–Zn 110°), 3 Mn and 4 Te. Through its 6 O, Mn shares edges with 2 Mn and 3 Te, and corners with 6 Zn. Through its 6 O, Te shares edges with 3 Mn, and corners with 8 Zn.", "Occupations of the d shells' natural orbitals, out of 1 for each spin, with U = 1.7 eV on Mn: Mn, majority 1.00, 0.99 × 4 and minority 0.10, 0.09, 0.03 × 2, 0.02.", "The band gap is indirect, from the zone-boundary point k = (1, 0, 0) to Γ. The least direct gap lies at Γ. Here k is in the reciprocal axes of the conventional cell."]}, "run_times": {"relaxation_and_ground_state": ["The learned potential PET-OMat, first guess at the structure, which DFT may not use (20 atoms): 8 s on 4 vCPUs (Intel Xeon).", "r²SCAN+U single point (20 atoms, 48 k-points, spin-polarised): 16 s on 4 vCPUs (AMD EPYC).", "r²SCAN+U single point, 16 runs (spin-polarised): from 9 s (20 atoms, 96 k-points, light settings) to 35 s (20 atoms, 160 k-points) on 16 vCPUs (AMD EPYC), summing to 5.2 min.", "r²SCAN+U relaxation, 2 runs (20 atoms, 90 k-points, spin-polarised, 5 steps): 18 to 29 s each on 16 vCPUs (AMD EPYC).", "r²SCAN+U single point with band energies, 3 runs (20 atoms, spin-polarised): from 18 s (54 k-points, bands at 12 k-points) to 85 s (160 k-points, bands at 162 k-points) on 16 vCPUs (AMD EPYC), summing to 2.2 min.", "r²SCAN+U+SOC single point with band energies (20 atoms, 54 k-points, bands at 12 k-points): 3.3 min on 16 vCPUs (AMD EPYC).", "Together these used 3.1 vCPU-hours."]}}